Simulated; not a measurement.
{"formula": "Ni3PtSi4", "space_group": "P2_1/m", "property": "dilute substitutional solute", "of": {"solute": "Nb"}, "method": {"name": "r²SCAN supercell, relaxed in a fixed cell and corrected for its strain", "program": "dft", "known_error": "In pure non-magnetic metals, plain r²SCAN missed 22 measured heats of solution by 0.13 eV on average and up to 0.5, 32 changes of volume by 0.6 Å³ and up to 3.8, with transition metals' the worst, and 18 bindings with a vacancy by 0.07 eV and up to 0.2, and all three heats at saturation were 0.3 to 0.7 eV too high; no compound was checked."}, "notes": ["One atom of Nb took the place of one of Pt or Ni or Si in a supercell of 96 atoms that repeats every 10.4 Å, and the atoms were relaxed in the fixed cell. Each of eight unlike sites was calculated.", "No site between the atoms was calculated. Each relaxation kept its starting symmetry, so a lower form with less would have been missed. Zero-point motion and the entropy of vibrations are left out.", "An element's sites are numbered in the order in which the structure lists them.", "The values leave out spin–orbit coupling."], "structure": {"cell": {"a": 5.217, "b": 3.423, "c": 11.401, "beta": 90.28}, "sites": [["Ni", "2e", 0.0028, 0.25, 0.3506], ["Ni", "2e", 0.5063, 0.25, 0.9011], ["Ni", "2e", 0.5065, 0.25, 0.4096], ["Pt", "2e", 0.0048, 0.25, 0.8423], ["Si", "2e", 0.1781, 0.25, 0.5401], ["Si", "2e", 0.2009, 0.25, 0.0415], ["Si", "2e", 0.6632, 0.25, 0.219], ["Si", "2e", 0.676, 0.25, 0.6957]], "relaxed_in": "r²SCAN", "starting_structure": "an ordered model of a disordered alloy, made by putting other elements into a structure from the Materials Project or the Crystallography Open Database and relaxing it with the learned potential PET-OMat"}, "values": {"replaces": "Pt", "heat_of_solution_from_its_element_eV": 0.26, "chemical_potential_of_the_replaced_atom_for_that_heat_from_its_element_eV": -1.3, "heat_of_solution_at_saturation_eV": 1.68, "change_of_volume_Å3_per_solute_atom": 3.3}, "ground_state": {"method": "r²SCAN", "program": "dft", "energy_above_hull_meV_per_atom": 6, "magnetic_order": "none"}, "notes_on_the_results": {"notes": ["Its heat of solution on Pt is 0.26 eV, counted from bcc Nb (space group Im-3m). That is for the growth of the host that favours the solute most, with a chemical potential, counted from the element at 0 K, of −1.30 eV for Pt, in equilibrium with solid NiSi from the Materials Project and solid NiSi₂ from the Materials Project. It would be 0.58 eV on Ni2, 0.65 eV on Ni3, 0.95 eV on Ni1, 1.06 eV on Si4, 1.11 eV on Si1, 1.30 eV on Si3 and 1.82 eV on Si2, in the growth that favours each. So those differences aren't site preferences. In a growth in which the host is poorest in Pt, the Nb prefers the site of Pt to that of Ni2 by 0.32 eV. In a growth in which the host is poorest in Ni, the Nb prefers the site of Pt to that of Ni2 by 0.32 eV. In a growth in which the host is poorest in Si, the Nb prefers the site of Pt to that of Ni2 by 0.32 eV. At saturation the heat on Pt is 1.68 eV, with chemical potentials, counted from the elements at 0 K, of −1.42 eV for Nb and −1.30 eV for Pt, in equilibrium with solid NiSi from the Materials Project, solid NiSi₂ from the Materials Project and solid Nb₄Ni₄Si₇ from the Materials Project. The higher that is, the less dissolves.", "Relaxing moves the nearest atoms: 6 Si by between 0.08 Å inwards and 0.13 Å outwards; 4 Ni by 0.06 Å outwards on average. By the cell's stress and the host's bulk modulus, each atom of Nb would swell the crystal by 3.3 Å³, or 26% of a mean atom's volume. The Nb has next to no moment."]}, "run_times": {"this_property": ["Choice of a supercell: 2 s on 16 vCPUs (Intel Xeon).", "r²SCAN single point, 19 runs: from 23 s (16 atoms, 720 k-points) to 5.8 min (96 atoms, 120 k-points) on 16 vCPUs (AMD EPYC), summing to 80 min.", "r²SCAN relaxation in a fixed cell, 16 runs (96 atoms, 3×3×3 k-mesh): from 2.4 min (5 steps) to 5.2 min (8 steps) on 16 vCPUs (AMD EPYC), summing to 54 min.", "Together these used 36 vCPU-hours.", "Its runs, timed or not, include those on the perfect crystal, but not any shared ones behind its elements' energies and its competing phases."]}}